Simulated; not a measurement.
{"formula": "BaCu2Te2Se6", "space_group": "P-1", "property": "relaxed structure and formation energy", "method": {"name": "r²SCAN+rVV10", "program": "dft"}, "notes": ["The values with spin–orbit coupling rest on a further run, with no atom moved. All the others leave it out.", "The hull is built from a list of measured and predicted phases of these elements, in the same method. Most of those were relaxed by a learned potential and then loosely by DFT, which in a few left the potential's cell as it was.", "In our tests the cohesive energies of 22 transition metals missed by 0.4 eV per atom on average, and a compound carries its elements' errors in proportion.", "A label such as Se1 counts that element's sites, in the structure's order.", "The formation energy is relative to bcc Ba, fcc Cu, trigonal Te and trigonal Se.", "Our list of phases has no other structure of this formula, so none was compared.", "r²SCAN+rVV10 puts Cu's and Ag's filled d levels too high, so such a compound's gap is typically 0.6 to 1.1 eV too narrow, and can close."], "caution": "Some of these results are doubtful; see the notes after them.", "structure": {"cell": {"a": 7.314, "b": 6.694, "c": 7.172, "alpha": 69.39, "beta": 76.39, "gamma": 66.38}, "sites": [["Ba", "1a", 0, 0, 0], ["Cu", "2i", 0.4924, 0.1927, 0.6356], ["Te", "2i", -0.0286, 0.3429, 0.3289], ["Se", "2i", 0.2842, 0.6354, 0.3573], ["Se", "2i", 0.2946, 0.3258, 0.9121], ["Se", "2i", 0.3072, 0.9906, 0.5971]], "relaxed_in": "r²SCAN+rVV10", "before_relaxation": {"source": "a calculated one from the Alexandria database", "space_group": "P-1", "cell": {"a": 7.188, "b": 7.43, "c": 7.513, "alpha": 62.54, "beta": 71.06, "gamma": 66.81}, "sites": [["Ba", "1a", 0, 0, 0], ["Cu", "2i", 0.4896, 0.2992, 0.5936], ["Te", "2i", 0.0046, 0.327, 0.3265], ["Se", "2i", 0.2468, 0.5716, 0.3559], ["Se", "2i", 0.2534, 0.3216, 0.9087], ["Se", "2i", 0.2569, 0.913, 0.5849]]}}, "values": {"formation_energy_eV_per_atom": -0.447, "energy_above_hull_meV_per_atom": 97, "cohesive_energy_eV_per_atom": 3.33, "band_gap_eV": 0.13, "gap_is_direct": false, "least_direct_gap_eV": 0.26, "density_g_per_cm3": 5.51, "volume_Å3_per_atom": 27.21, "magnetic_order": "none", "formation_energy_with_spin_orbit_eV_per_atom": -0.446, "band_gap_with_spin_orbit_eV": 0.13, "least_direct_gap_with_spin_orbit_eV": 0.27, "dimensions_of_bonding": 3, "is_polar": false, "nearest_neighbours_Å": {"Cu–Se": 2.3, "Te–Se": 2.57, "Ba–Se": 3.22}, "neighbours": {"Ba": "6 Se (2 at 3.22, 2 at 3.30 and 2 at 3.46 Å) and 2 Te at 3.75 Å [distorted BaSe₆Te₂ hexagonal bipyramid; 2 more Te at 4.26 Å]", "Cu": "5 Se (4 at 2.30 to 2.38 and 1 at 2.95 Å) [distorted CuSe₅ square pyramid]", "Te": "2 Se at 2.57 and 2.67 Å (93° apart) and 1 Ba at 3.75 Å", "Se1": "2 Cu at 2.36 and 2.95 Å, 1 Te at 2.57 Å and 1 Ba at 3.30 Å", "Se2": "1 Cu at 2.38 Å, 1 Te at 2.67 Å (Cu–Se–Te 91°) and 1 Ba at 3.46 Å", "Se3": "2 Cu at 2.30 and 2.38 Å (104° apart) and 1 Ba at 3.22 Å"}, "shortest_distances_of_other_pairs_Å": {"Cu–Cu": 3.7}, "lowest_mixture_of_other_formulas": [{"formula": "BaTeSe3", "space_group": "Pnma", "share_of_atoms": 0.455, "formation_energy_eV_per_atom": -1.033, "structure_is_by_analogy": true}, {"formula": "CuSe2", "space_group": "Pnnm", "share_of_atoms": 0.273, "formation_energy_eV_per_atom": -0.147, "structure_is_from": "the Materials Project"}, {"formula": "CuSe", "space_group": "P-3m1", "share_of_atoms": 0.182, "formation_energy_eV_per_atom": -0.189, "structure_is_from": "our own calculations"}, {"formula": "Te", "share_of_atoms": 0.091}], "energy_above_that_mixture_meV_per_atom": 97}, "notes_on_the_results": {"notes": ["DFT reaches this structure both by itself and after a learned potential has taken the relaxation's first steps. No distortion of lower symmetry was looked for, except any that an order of spins or orbitals brings, so the crystal may be unstable against one.", "With a gap as narrow as this crystal's, r²SCAN+rVV10 can put the wrong valley lowest, as it does in Ge.", "The crystal's relaxation moved far from the starting structure.", "Through its 6 Se, Ba shares edges with 2 Cu, and corners with 6 Cu. Through its 5 Se, Cu shares edges with 1 Ba and 2 Cu, and corners with 3 Ba. That count leaves out Te.", "No moments survive from a start with parallel spins.", "The band gap is indirect, from a point near k = (0.35, 0.31, 0.07) to the zone-boundary point k = (0, 0, 0.5). The least direct gap lies at a point near k = (0.35, 0.34, 0.15). Here k is in the reciprocal axes of the conventional cell.", "Spin–orbit coupling changes the gap by at most a third, and on average narrows the direct gaps by under a third of the least one, so the bands are taken not to be inverted by it."], "on_the_method": {"known_error": "On compounds with a large volume per atom in our tests, it missed measured formation enthalpies by 0.06 eV per atom and volumes by 1.7% on average. Its competing phases and elements may have used any of our builds. Put on one zero, their energies agreed within 0.13 meV per atom in nine of ten, but about one magnetic run in fifty ended in another state."}}, "run_times": {"relaxation_and_ground_state": ["The learned potential PET-MAD, first guess at the structure, which DFT may not use (11 atoms): 9 s on 4 vCPUs (AMD EPYC).", "r²SCAN+rVV10 single point, 6 runs (11 atoms): from 9 s (36 k-points, spin-polarised) to 19 s (192 k-points) on 16 vCPUs (AMD EPYC), summing to 83 s.", "r²SCAN+rVV10 single point, 2 runs (11 atoms, 48 k-points): 14 s (light settings) and 20 s on 4 vCPUs (AMD EPYC).", "r²SCAN+rVV10 relaxation, 4 runs (11 atoms): from 12 s (80 k-points, 2 steps) to 41 s (4×4×4 k-mesh, 18 steps) on 16 vCPUs (AMD EPYC), summing to 91 s.", "r²SCAN+rVV10 single point with band energies, 3 runs (11 atoms, 80 k-points): from 12 s (bands at 30 k-points) to 27 s (bands at 240 k-points) on 16 vCPUs (AMD EPYC), summing to 61 s.", "r²SCAN+rVV10+SOC single point with band energies, 2 runs (11 atoms, 48 k-points): 26 s (with a search for the band edges over many further k-points) and 27 s (bands at 16 k-points) on 16 vCPUs (AMD EPYC).", "Together these used 80 vCPU-minutes."]}}